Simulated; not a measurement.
{"formula": "C3H10CaCl2N2O4", "space_group": "P-1", "property": "refractive index and optical absorption", "method": {"name": "r²SCAN+rVV10 by independent particles, moved to HSE06's gap, without excitons, local fields, phonons or spin–orbit coupling", "program": "dft", "known_error": "In our tests on 54 crystals with direct gaps over 1.2 eV, it missed the refractive index measured below the gap by 3% on average, while Abbe numbers were about a quarter too high, and absorption near the edge was often only half the measured."}, "notes": ["Local fields would lower the index and the absorption most for light polarised perpendicular to its chains.", "The onsets share the error of HSE06's gap. In our tests on 19 crystals other than halides to which it gave over 6 eV, HSE06 missed the measured gap, mostly an edge of absorption, by 0.65 eV on average, and was usually too narrow.", "Coordinates of k are in the reciprocal axes of the conventional cell.", "The remaining notes are on the crystal's structure and ground state.", "The gap in r²SCAN+rVV10 is typically 20 to 30% too narrow, by our tests."], "values": {"refractive_index_at_long_wavelengths": 1.6, "electronic_permittivity": 2.55, "refractive_index_at_589_nm": 1.61, "refractive_index_at_589_nm_by_polarisation": {"at 39° from b": 1.53, "at 35° from a": 1.63, "at 7° from c": 1.68}, "birefringence_at_long_wavelengths": 0.147, "birefringence_at_589_nm": 0.155, "abbe_number": 52, "onset_of_direct_absorption_at_1_per_μm_eV": 6.71, "onset_above_band_gap_eV": 0.03, "onset_of_direct_absorption_at_10_per_μm_eV": 6.9, "direct_absorption_at_589_nm_per_μm": 0, "efficiency_of_an_ideal_solar_cell_0.5_μm_thick_by_direct_absorption_percent": 0.0}, "structure": {"cell": {"a": 5.812, "b": 7.642, "c": 11.436, "alpha": 72.19, "beta": 80.92, "gamma": 87.77}, "sites": [["Ca", "1a", 0, 0, 0], ["Ca", "1h", 0.5, 0.5, 0.5], ["C", "2i", 0.0362, 0.7211, 0.704], ["C", "2i", 0.1356, 0.1944, 0.2161], ["C", "2i", 0.2123, 0.5848, 0.7602], ["O", "2i", 0.0971, 0.1792, 0.115], ["O", "2i", 0.1913, 0.6359, 0.3966], ["O", "2i", 0.3149, 0.1011, 0.8382], ["O", "2i", 0.3329, 0.5063, 0.6913], ["N", "2i", 0.2397, 0.5529, 0.8773], ["N", "2i", 0.3278, 0.1315, 0.2626], ["H", "2i", 0.0553, 0.3424, 0.3492], ["H", "2i", 0.0469, 0.696, 0.4189], ["H", "2i", 0.1372, 0.8361, 0.6348], ["H", "2i", 0.1489, 0.6245, 0.9302], ["H", "2i", 0.2102, 0.6626, 0.3064], ["H", "2i", 0.2907, 0.1531, 0.7517], ["H", "2i", 0.3483, 0.1348, 0.3484], ["H", "2i", 0.369, 0.4677, 0.9095], ["H", "2i", 0.4476, 0.0646, 0.2172], ["H", "2i", 0.4373, 0.1766, 0.8496], ["Cl", "2i", 0.2681, 0.7126, 0.1096], ["Cl", "2i", 0.2835, 0.1664, 0.5562]], "relaxed_in": "r²SCAN+rVV10", "starting_structure": "a measured one from the Crystallography Open Database"}, "ground_state": {"method": "r²SCAN+rVV10", "program": "dft", "energy_above_hull_meV_per_atom": 90, "magnetic_order": "none"}, "notes_on_the_results": {"notes": ["Every transition is moved up by 1.11 eV, which makes the least direct gap 6.68 eV, as in HSE06. That is also its band gap.", "The transition across r²SCAN+rVV10's least direct gap, at a point near k = (0.5, −0.29, 0.02), is weak: its Kane energy 2|p|²/m is 0.05 eV, as a mean over polarisations. The first transition at that point whose mean Kane energy is 1 eV or more lies 0.53 eV higher.", "Some polarisation reaches 1 per μm at 6.69 eV, and at 6.80 eV all of them do, a spread of 0.12 eV. The first polarisation lies at 30° from a and the last at 39° from b, 86° apart.", "Up to 14 eV, the mean ε₂, smoothed, has peaks of 2.7 at 7.3 eV, 3.6 at 9.6 eV, 2.7 at 10.9 eV and 2.4 at 12.6 eV.", "The remaining notes are on the crystal's structure and ground state.", "Its volume ends 6% smaller than in the measured structure from which it began. The calculation leaves out thermal and zero-point expansion."]}, "run_times": {"this_property": ["HSE06 single point with band energies (44 atoms, 18 k-points, bands at 8 k-points): 47 s on 16 vCPUs (AMD EPYC).", "r²SCAN+rVV10 single point with independent-particle optics, 2 runs (44 atoms, 36 k-points): 23 s (1 k-point for the optics, 90 empty bands) and 4.5 min (129 empty bands) on 16 vCPUs (AMD EPYC).", "Together these used 91 vCPU-minutes."]}}